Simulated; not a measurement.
{"formula": "C13H17BCl2N2", "space_group": "Cc", "property": "refractive index and optical absorption", "method": {"name": "r²SCAN+rVV10 by independent particles, moved to HSE06's gap, without excitons, local fields, phonons or spin–orbit coupling", "program": "dft", "known_error": "In our tests on three crystals of molecules or rare-gas atoms the refractive index was 6 to 9% too high, partly because their relaxed cells are denser than the measured ones."}, "notes": ["Local fields, which are strong in a molecule or a molecular ion, would lower the index most along its bonds, and can halve the birefringence.", "The onsets rest on HSE06's gap, which is too narrow in such crystals, and leave out excitons, which lower a real edge and so take back much of that error, or reverse it. In our two tests, that gap lay 0.3 and 0.4 eV above the measured edge of absorption.", "Coordinates of k are in the reciprocal axes of the conventional cell.", "The remaining notes are on the crystal's structure and ground state.", "In a crystal of molecules, the gap in r²SCAN+rVV10 was typically 35 to 45% narrower than by G₀W₀ in our tests."], "structure": {"cell": {"a": 14.963, "b": 7.358, "c": 13.061, "beta": 109.73}, "sites": [["C", "4a", 0, 0.0086, 0], ["C", "4a", 0.0026, 0.1334, 0.6966], ["C", "4a", 0.0186, 0.478, 0.971], ["C", "4a", 0.0774, 0.0404, 0.0939], ["C", "4a", 0.0804, 0.0279, 0.695], ["C", "4a", 0.091, 0.3931, 0.4619], ["C", "4a", 0.1518, 0.1744, 0.3839], ["C", "4a", 0.1777, 0.3478, 0.5337], ["C", "4a", 0.229, 0.4138, 0.645], ["C", "4a", 0.3081, 0.1401, 0.5351], ["C", "4a", 0.4229, 0.4077, 0.0042], ["C", "4a", 0.4249, 0.335, 0.1034], ["C", "4a", 0.4923, 0.1925, 0.7754], ["H", "4a", 0.0006, 0.2342, 0.2073], ["H", "4a", 0.0099, 0.363, 0.9156], ["H", "4a", 0.0029, 0.1922, 0.7728], ["H", "4a", 0.0393, 0.4242, 0.0533], ["H", "4a", 0.1366, 0.1194, 0.0877], ["H", "4a", 0.1904, 0.4745, 0.1656], ["H", "4a", 0.2368, 0.3061, 0.7052], ["H", "4a", 0.2997, 0.464, 0.6526], ["H", "4a", 0.3153, 0.0987, 0.6176], ["H", "4a", 0.3175, 0.0232, 0.4897], ["H", "4a", 0.3607, 0.2437, 0.5364], ["H", "4a", 0.3619, 0.3843, 0.9316], ["H", "4a", 0.3655, 0.2545, 0.1079], ["H", "4a", 0.4306, 0.2444, 0.7929], ["H", "4a", 0.4496, 0.0438, 0.952], ["H", "4a", 0.4814, 0.0484, 0.7556], ["H", "4a", 0.5004, 0.4374, 0.423], ["B", "4a", 0.1661, 0.0151, 0.3054], ["N", "4a", 0.0773, 0.2874, 0.3702], ["N", "4a", 0.2136, 0.2147, 0.4838], ["Cl", "4a", 0.1907, 0.2036, 0.8912], ["Cl", "4a", 0.2785, 0.0791, 0.2747]], "relaxed_in": "r²SCAN+rVV10", "starting_structure": "a measured one from the Crystallography Open Database"}, "values": {"refractive_index_at_long_wavelengths": 1.72, "electronic_permittivity": 2.96, "refractive_index_at_589_nm": 1.75, "refractive_index_at_589_nm_by_polarisation": {"along b": 1.69, "at 29° from a": 1.74, "at 49° from c": 1.83}, "birefringence_at_long_wavelengths": 0.127, "birefringence_at_589_nm": 0.14, "abbe_number": 30, "onset_of_direct_absorption_at_1_per_μm_eV": 4.95, "onset_above_band_gap_eV": 0.01, "onset_of_direct_absorption_at_10_per_μm_eV": 5.01, "direct_absorption_at_589_nm_per_μm": 0, "efficiency_of_an_ideal_solar_cell_0.5_μm_thick_by_direct_absorption_percent": 0.0}, "ground_state": {"method": "r²SCAN+rVV10", "program": "dft", "energy_above_hull_meV_per_atom": 176, "magnetic_order": "none"}, "notes_on_the_results": {"notes": ["Every transition is moved up by 0.85 eV, which makes the least direct gap 4.95 eV, as in HSE06. That is also its band gap, to within 0.02 eV.", "The transition across r²SCAN+rVV10's least direct gap, at a point near k = (0, 0.47, 0), is weak: its Kane energy 2|p|²/m is 0.42 eV, as a mean over polarisations. The first transition at that point whose mean Kane energy is 1 eV or more lies 0.86 eV higher. But absorption is strong just above that gap, so the transition across the least direct gap doesn't describe the edge.", "Some polarisation reaches 1 per μm at 4.95 eV, and at 5.14 eV all of them do, a spread of 0.19 eV. The first polarisation lies at 6° from c and the last nearly perpendicular to the bc plane, 87° apart.", "Up to 12 eV, the mean ε₂, smoothed by 0.1 eV, has peaks of 1.4 at 5.2 eV, 4.2 at 6.0 eV, 3.3 at 6.7 eV and 1.4 at 8.4 eV."]}, "run_times": {"this_property": ["HSE06 single point with band energies (70 atoms, 15 k-points, bands at 7 k-points): 61 s on 32 vCPUs (Intel Xeon).", "r²SCAN+rVV10 single point with independent-particle optics (70 atoms, 30 k-points, 262 bands, k·p interpolation between the k-points): 1.8 min on 16 vCPUs (Intel Xeon).", "r²SCAN+rVV10 single point with independent-particle optics (70 atoms, 30 k-points, 1 k-point for the optics, 105 empty bands): 55 s on 16 vCPUs (Intel Xeon).", "Together these used 77 vCPU-minutes."]}}